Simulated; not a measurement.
{"formula": "C7H12ClCuN5O6", "space_group": "P-1", "property": "Bader charges", "method": {"name": "r²SCAN+rVV10, with Bader's analysis of the density", "program": "our DFT code", "known_error": "In our tests on over 100 crystals, our DFT code's and VASP's mean charges of an element differed by 0.01 e in the median, and by about 0.3 e at most, in perchlorates, where our DFT code's match a calculation with all the electrons."}, "notes": ["Sites are numbered by element in the order of the structure's list, and are given only where an element's atoms differ by 0.05 e or more.", "A Bader charge is not an oxidation state: in a salt it's usually smaller, and in an alloy it also counts how the atoms share the space.", "Our own script averages the atoms' charges, and gives any maximum of the density on a bond between two like atoms of a non-metal or metalloid to those atoms.", "The remaining notes are on the crystal's structure and ground state.", "r²SCAN binds monovalent Cu in oxides too weakly against divalent Cu and the metal, by about 0.1 eV for each Cu atom in our test against measurement. So it makes Cu₂O unstable against CuO and Cu, though the real one is stable. r²SCAN binds monovalent Cu in halides too weakly against divalent Cu and the metal, by 0.3 to 0.5 eV for each Cu atom in our tests against measurement. So it makes the real CuCl, CuBr and CuI unstable, and halides with less Cu too stable.", "Without a U, the gap in r²SCAN+rVV10 of a compound with moments on an open d shell can be several times too narrow.", "r²SCAN+rVV10 can choose the wrong magnetic order, or give one to a crystal that really has none."], "caution": "The crystal's structure or ground state is in some doubt; see the notes after the results.", "structure": {"cell": {"a": 6.747, "b": 9.129, "c": 11.068, "alpha": 107.41, "beta": 103.68, "gamma": 102.75}, "sites": [["Cu", "2i", 0.2031, 0.1609, 0.231], ["C", "2i", 0.0311, 0.1834, 0.9339], ["C", "2i", 0.0283, 0.687, 0.4408], ["C", "2i", 0.0749, 0.2463, 0.4657], ["C", "2i", 0.1769, 0.345, 0.9466], ["C", "2i", 0.2189, 0.2888, 0.728], ["C", "2i", 0.2567, 0.1935, 0.5107], ["C", "2i", 0.5047, 0.1673, 0.6993], ["O", "2i", -0.0033, 0.938, 0.1672], ["O", "2i", 0.0495, 0.815, 0.9742], ["O", "2i", 0.1313, 0.7269, 0.7137], ["O", "2i", 0.3503, 0.133, 0.4362], ["O", "2i", 0.3736, 0.0727, 0.1222], ["O", "2i", 0.3813, 0.7059, 0.9445], ["N", "2i", 0.024, 0.2346, 0.3378], ["N", "2i", 0.0475, 0.3318, 0.6876], ["N", "2i", 0.1953, 0.639, 0.4781], ["N", "2i", 0.3038, 0.3228, 0.8586], ["N", "2i", 0.3194, 0.214, 0.6451], ["H", "2i", 0.0757, 0.4173, 0.9225], ["H", "2i", 0.2604, 0.6546, 0.5752], ["H", "2i", 0.2589, 0.5855, 0.4088], ["H", "2i", 0.2823, 0.4079, 0.0501], ["H", "2i", 0.2419, 0.7252, 0.9333], ["H", "2i", 0.2644, -0.0192, 0.0445], ["H", "2i", 0.3651, 0.6244, 0.86], ["H", "2i", 0.4342, 0.2909, 0.8945], ["H", "2i", 0.3603, 0.7248, 0.2337], ["H", "2i", 0.4611, 0.1467, 0.0917], ["H", "2i", 0.463, 0.0878, 0.7522], ["H", "2i", 0.4499, 0.8973, 0.3837], ["Cl", "2i", 0.4278, 0.4193, 0.2977]], "relaxed_in": "r²SCAN+rVV10", "starting_structure": "a measured one from the Crystallography Open Database"}, "values": {"mean_charges_e": {"Cu": 1.16, "C": 1.04, "O": -1.12, "N": -1.11, "H": 0.37, "Cl": -0.67}, "charges_of_unlike_sites_e": {"C1": 1.73, "C2": 1.26, "C3": 0.5, "C4": 0.35, "C5": 1.72, "C6": 1.46, "C7": 0.28, "O1": -1.23, "O2": -1.28, "O3": -0.51, "O4": -1.21, "O5": -1.24, "O6": -1.23, "N1": -0.36, "N2": -1.31, "N3": -1.29, "N4": -1.3, "N5": -1.29, "H1": 0.09, "H2": 0.51, "H3": 0.49, "H4": 0.1, "H5": 0.64, "H6": 0.64, "H7": 0.6, "H8": 0.5, "H9": 0.05, "H10": 0.64, "H11": 0.09, "H12": 0.13}, "mean_basin_volumes_Å3": {"Cu": 10.2, "C": 6.9, "O": 16.2, "N": 13.0, "H": 3.9, "Cl": 29.6}}, "ground_state": {"method": "r²SCAN+rVV10", "program": "our DFT code", "energy_above_hull_meV_per_atom": 198, "magnetic_order": "ferromagnetic", "kind_of_order_is_decided_in_this_method": false}, "notes_on_the_results": {"notes": ["The remaining notes are on the crystal's structure and ground state.", "The magnetic order is undecided, since the lowest states are too close to rank with confidence."]}, "run_times": {"this_property": ["Our DFT code, r²SCAN+rVV10 single point with Bader charges (64 atoms, 72 k-points, spin-polarised): 3.3 min on 16 vCPUs (Intel Xeon)."]}}